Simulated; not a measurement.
{"formula": "CaCu3Mn4O12", "space_group": "Im-3", "property": "dielectric response", "method": {"name": "PBEsol+U (U = 7 eV on Cu and 3.9 eV on Mn) perturbation theory, at 0 K, in its magnetic order", "program": "dft", "known_error": "In our tests of PBEsol on magnetic insulators, nearly all with a U, the electronic permittivity was typically 17% above the measured one (17 crystals, whose mean errors ran from 5 to 40%), and the static one typically 15% off, mostly too high, and at worst by about 43% (19, many measured at room temperature)."}, "notes": ["The indices and the reflectance, at normal incidence, hold well below the gap and above the vibrations, and the polarisability is by Clausius and Mossotti's relation.", "Tensors have x along a and y in the plane of a and b, and a Born tensor is that of the atom at its site's listed position, with a row for each direction of the field.", "The listed frequencies are harmonic, at Γ and transverse, with each degenerate set given once. Stability away from Γ wasn't calculated.", "The remaining notes are on the crystal's structure and ground state.", "r²SCAN binds monovalent Cu in oxides too weakly against divalent Cu and the metal, by about 0.1 eV for each Cu atom in our test against measurement. So it makes Cu₂O unstable against CuO and Cu, though the real one is stable.", "r²SCAN+U can choose the wrong magnetic order, or give one to a crystal that really has none."], "caution": "Some of these results are doubtful; see the notes after them.", "structure": {"cell": {"a": 7.2}, "sites": [["Ca", "2a", 0, 0, 0], ["Cu", "6b", 0, 0.5, 0.5], ["Mn", "8c", 0.25, 0.25, 0.25], ["O", "24g", 0, 0.1813, 0.302]], "relaxed_in": "r²SCAN+U (U = 1.7 eV on Mn)", "starting_structure": "a measured one from the Crystallography Open Database"}, "values": {"static_permittivity": 30.1, "electronic_permittivity": 12.1, "ionic_permittivity": 18.0, "refractive_index": 3.49, "principal_refractive_indices": [3.485, 3.485, 3.485], "birefringence": 0.0, "reflectance_below_the_gap": 0.307, "electronic_polarisability_Å3_per_formula_unit": 35.2, "static_permittivity_tensor": [[30.1, 0, 0], [0, 30.1, 0], [0, 0, 30.1]], "electronic_permittivity_tensor": [[12.1, 0, 0], [0, 12.1, 0], [0, 0, 12.1]], "born_charges_e": [{"site": "Ca", "mean": 2.52}, {"site": "Cu", "mean": 1.97, "tensor": [[2.63, 0, 0], [0, 0.8, 0], [0, 0, 2.47]]}, {"site": "Mn", "mean": 5.25, "tensor": [[5.25, 1.38, -0.6], [-0.6, 5.25, 1.38], [1.38, -0.6, 5.25]]}, {"site": "O", "mean": -2.45, "tensor": [[-4.46, 0, 0], [0, -1.44, -0.17], [0, 0.13, -1.45]]}], "infrared_active_frequencies_cm-1": [131, 177, 185, 233, 260, 284, 370, 411, 527, 558, 593], "permittivity_that_each_adds": [0.47, 0.47, 1.23, 1.06, 7.21, 1.3, 1.1, 0.56, 3.76, 0.65, 0.15], "other_optical_frequencies_cm-1": [218, 220, 248, 262, 398, 444, 514, 527, 527, 561, 575, 656], "highest_polar_longitudinal_frequency_cm-1": 655}, "ground_state": {"method": "r²SCAN+U", "program": "dft", "energy_above_hull_meV_per_atom": 1, "magnetic_order": "ferrimagnetic"}, "notes_on_the_results": {"notes": ["In r²SCAN+U the gap is under 0.3 eV, so the crystal was relaxed again in PBEsol+U, with a U of 7 eV on Cu and 3.9 eV on Mn. These results are for that crystal, and the structure that is given is the one from which it began. The new cell is 0.3% larger, and its gap on the k-mesh is 0.29 eV.", "The k-mesh may be coarse for the vibrations. It wasn't refined further, since a small error in their forces would change the static permittivity by under 4%.", "The least direct gap is only 0.49 eV in PBEsol+U, whose gaps are usually too narrow, so the electronic permittivity and the figures that follow from it may be too large. In our tests r²SCAN's ε∞ was 7% above measurement in GaAs, but 29% in Cu₂O, whose band edge has d states.", "Of the 18.0 that the ions add to the mean permittivity, 7.21 comes from the vibration at 260 cm⁻¹ (kinetic energy 48% O, 39% Mn and 11% Cu) and 3.76 from that at 527 cm⁻¹ (85% O and 12% Mn). The lowest vibration that adds 0.1 or more is at 131 cm⁻¹ (85% Cu), and adds 0.47. The polar vibrations' mean frequency, weighted by what each adds and taken over inverse squares, is 269 cm⁻¹.", "The lowest optical vibration's kinetic energy is 85% Cu, and the highest one's 100% O.", "With so narrow a gap the electronic permittivity can be far off.", "The structure's symmetry forbids piezoelectricity.", "A separate calculation in HSE06, on the structure that is given, gave a mean electronic permittivity of 7.93. HSE06 was usually the nearer to measurement in our tests on magnets, so this record's electronic permittivity and indices may be too high by more than its known error says. But with so narrow a gap HSE06's can be far off too.", "The remaining notes are on the crystal's structure and ground state.", "The crystal has moments on Cu, which has no U, and in our tests on such compounds so narrow a gap in r²SCAN+U was typically a seventh of HSE06's."]}, "run_times": {"this_property": ["PBEsol+U single point, 13 runs (20 atoms, spin-polarised): from 7 s (3×3×3 k-mesh, light settings) to 17 s (6×6×6 k-mesh) on 4 vCPUs (AMD EPYC), summing to 2.5 min.", "PBEsol+U search for the lowest filling of the orbitals, 2 runs (20 atoms, 3×3×3 k-mesh, spin-polarised, light settings): 6 s each on 4 vCPUs (AMD EPYC).", "PBEsol+U relaxation (20 atoms, 5×5×5 k-mesh, spin-polarised, 5 steps): 9 s on 16 vCPUs (Intel Xeon).", "PBEsol+U single point with band energies (20 atoms, 6×6×6 k-mesh, bands at 60 k-points, spin-polarised): 17 s on 16 vCPUs (AMD EPYC).", "PBEsol+U single point with band energies (20 atoms, 6×6×6 k-mesh, bands at 14 k-points, spin-polarised): 22 s on 4 vCPUs (AMD EPYC).", "PBEsol+U DFPT Γ-point phonons, permittivity and Born charges with their ground state (20 atoms, 6×6×6 k-mesh, 10×10×10 k-mesh for the field's response in a reduced basis, spin-polarised): 8.3 min on 32 vCPUs (AMD EPYC).", "Together these used 4.8 vCPU-hours."]}}